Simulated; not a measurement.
{"formula": "CeHSe", "space_group": "P6_3/mmc", "property": "band gap and magnetic moments under pressure", "method": {"name": "r²SCAN, from cells of slightly less and more volume with the shape and atoms relaxed, at 0 K", "program": "dft", "known_error": "In our tests of r²SCAN on nine mostly stiff crystals without moments, the gap's dE/d ln V was on average 1.0 eV from the measured one and its dE/dP 7 meV per GPa, though a soft crystal's error per GPa can be many times that, and those tests say nothing of a magnet's slopes."}, "notes": ["The remaining notes are on the crystal's structure and ground state.", "r²SCAN leaves the 4f electron of trivalent Ce at the Fermi level, which can make an insulator a metal. A partly filled 4f shell has several states in r²SCAN, and a calculation can end in one that is up to 0.1 eV per atom above the lowest.", "Beside the open 4f shell of trivalent Ce, Eu or Yb, the gap in r²SCAN usually opens at the 4f levels, and was 4 to 8 times too narrow in our tests on five oxides.", "r²SCAN can choose the wrong magnetic order, or give one to a crystal that really has none."], "caution": "Some of these results are doubtful; see the notes after them.", "values": {"gap_slope_with_pressure_meV_per_GPa": null, "gap_slope_with_log_volume_eV": null, "least_direct_gap_slope_with_log_volume_eV": null, "log_moment_slope_with_log_volume": null, "hydrostatic_bulk_modulus_GPa": null}, "structure": {"cell": {"a": 4.06, "c": 8.002}, "sites": [["Ce", "2c", "1/3", "2/3", 0.25], ["H", "2d", "1/3", "2/3", 0.75], ["Se", "2a", 0, 0, 0]], "relaxed_in": "r²SCAN", "starting_structure": "a calculated one from the Materials Project"}, "ground_state": {"method": "r²SCAN", "program": "dft", "energy_above_hull_meV_per_atom": 0, "band_gap_eV": 0.37, "magnetic_order": "ferromagnetic", "kind_of_order_is_decided_in_this_method": false}, "notes_on_the_results": {"notes": ["Under pressure the energy jumps in a strained cell, as it does where the electrons end in another state, so no slope is given.", "Its elastic constants didn't settle whether the structure is mechanically stable, and these results are for it with its symmetry kept.", "The remaining notes are on the crystal's structure and ground state.", "The magnetic order is undecided, since the lowest states are too close to rank with confidence.", "The gap depends on the order: in r²SCAN and on the same k-points, another state, with opposed spins and no net moment, has a gap that is 0.22 eV wider.", "A distortion to a lower symmetry strains the crystal by up to 0.4% and shifts atoms by up to 0.02 Å, which is averaged out in the structure that is given."]}, "run_times": {"this_property": ["r²SCAN relaxation in a fixed cell, 3 runs (24 atoms, 96 k-points, spin-polarised): from 1.9 min (1 step) to 19 min (4 steps) on 16 vCPUs (AMD EPYC), summing to 26 min."]}}